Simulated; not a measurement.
{"fragment": "AlH3(N(CH3)3)", "formula": "AlC3H12N", "covered_by": "F*, 14 in the cell, or 13.0 a nm²", "face": "RuAl(100)", "about": "Part of a network of reactions for the thermal atomic layer deposition of RuAl on itself. The slab was cut from the crystal at rev-vdW-DF2's lattice (a = 2.993 Å), and is 8.8 Å thick, with its lowest 57% of atoms held and Al outermost. In rev-vdW-DF2 it had the lowest surface energy of 8 endings of 5 low-index faces that aren't polar, each in its smallest cell, at chemical potentials midway between those of the film's equilibria with its two neighbouring solids. In rev-vdW-DF2's tests of this slab with Cl, CO and an adatom, a finer k-mesh than the energies' moved an energy of adsorption by up to 0.02 eV (0.9%), a wider cell (where the site was the same) by 0.02 eV (0.9%), and more held layers by 0.02 eV (1.2%), where the percentages are of those energies' mean size.", "method": "Plane-wave PAW DFT in our DFT code. rev-vdW-DF2 made the structures and vibrations, from starts that learned potentials proposed, and r²SCAN+rVV10, optB88-vdW and RPBE are single points on those structures. optB88-vdW is close kin to rev-vdW-DF2, so their agreement shows little. RPBE has no dispersion, so it binds large fragments too weakly, to the slab and to each other. A star marks what is adsorbed. Energies are electronic, with no zero-point energy unless they say so. PET-MAD ran with D3 dispersion. The slab is Al48Ru36, with its lowest 48 atoms held, in a cell of 1.07 nm² by 30 Å, with a dipole correction. Its k-mesh is 2×2 shifted for structures and 3×3 for energies, which are extrapolated from a Gaussian smearing of 0.2 eV. Each energy had a search for lower electronic states. rev-vdW-DF2's also tested for a magnet, and the other methods have spin only where it found one. In a bond or a structure the slab's atoms are marked (s) and the layer's (l), and z is from the slab's highest atom under the layer alone. Atoms count as bonded within 1.22 times the sum of their covalent radii plus 0.1 Å, and hollows of different stacking aren't told apart. Wavenumbers are with the slab held still, so by the reduced mass the stretch of a bond to one of its atoms is too low, by up to about half where that atom is much the lighter. The layer is held still too, so the stretch of a heavy atom's bond to one of its light atoms can be several times too low. The layer's copies are spectators, and whatever the equation names is added to them. Every structure has that same count, which stay whole on the slab but are arranged anew, and its energy is taken against the layer alone, as its own search arranged it, which needn't be the lowest way. What is added can squeeze the spectators into the rest of a small cell, which can cost more than on a wide face at this coverage. Only a metal atom that is added, bare or in a complex, may bond to spectators, and not if one of its ligands is their like. Any other bond to one counts as another species, and so as another step. Whether such a layer would form, or last at a process's temperature, isn't tested here.", "the_layer_alone_in_rev-vdW-DF2": {"copies_by_their_bonds": {"F to 2 Al": 10, "F to 1 Al": 4}, "it_rebuilds_the_face": "It moves atoms of the slab by up to about 1.0 Å."}, "known_errors": ["Against 9 binding energies of H, O and small molecules on Ru, Rh and Ir, derived from measurements, the mean absolute error was 0.33 eV (29% of the mean size) in rev-vdW-DF2, 0.49 (43%) in r²SCAN+rVV10, 0.33 (29%) in optB88-vdW and 0.29 (25%) in RPBE. In rev-vdW-DF2, all of them were too strong. RPBE's error is mostly that of NH₃ and two alkanes, which it binds too weakly or not at all. In rev-vdW-DF2, 7 differences between them of over 0.2 eV (0.61 on average) were 25% off, and 100% had the right sign. So rev-vdW-DF2 missed our pass mark (0.2 eV and 25%, with differences under 50% off and 85% right in sign). Trends between faces are barely tested. No measured case had a halogen, a precursor or a large ligand, or was on Mo or a compound.", "In all 26 whole reactions that were checked against tabulated enthalpies (of metal halides, carbonyls and RuO₄), all four methods put the way from the gaseous precursor to the film too far uphill, by a mean 1.6 to 1.9 eV a molecule (47% to 57% of the mean size). Their spread doesn't show this error, and how it's shared among the steps is unknown.", "That check is of clean faces. Among spectators only two values were checked, water's binding among O on Ru and CO's barrier to burning among O on Rh (with 0.44 of a layer, against the measured 0.5), and the mean absolute error was 0.18 eV (20% of the mean size) in rev-vdW-DF2, 0.33 (37%) in r²SCAN+rVV10, 0.18 (21%) in optB88-vdW and 0.27 (30%) in RPBE. These are too few for a pass.", "A lower arrangement may exist. A fragment that is no step's reactant has seldom had such a start.", "Of 161 random states and tops on covered faces, a search twice as long from another seed found one lower by over 0.1 eV for 29 (18%), by 1.12 eV at most, and only a higher one for 25. It found one for 1 of the 2 that had none.", "In 14 random cases with no spin in the narrower cells, VASP's r²SCAN+rVV10 gave the saddles' heights over their two ends within 0.008 eV of this program's on average (1.0% of their mean size), and 0.04 eV at worst."], "search": "The learned potential PET-MAD relaxed 112 starts, and then 128 changes to the lowest. The starts brought the free molecule down onto the layer or into a hole in it, or took its poses from the clean face, so a lower form may lie behind a barrier. One more lay on top of the layer, with its bonds held until DFT took over. Some were set aside, as it broke up (4 starts). Another learned potential relaxed the lowest again. DFT relaxed 6 of the proposed structures.", "reaction": "AlH3(N(CH3)3)(g) → AlH3(N(CH3)3)*", "its_energy_eV": {"covered": {"rev-vdW-DF2": -2.15, "r²SCAN+rVV10": -2.63, "optB88-vdW": -2.12, "RPBE": -0.69, "range": "1.94 eV, 102% of their mean size (0.51 eV without RPBE)", "signs": "agree"}, "clean": {"rev-vdW-DF2": -2.11, "r²SCAN+rVV10": -2.33, "optB88-vdW": -2.07, "RPBE": -1.28}}, "rise_from_the_clean_face_eV": {"rev-vdW-DF2": -0.04, "r²SCAN+rVV10": -0.3, "optB88-vdW": -0.04, "RPBE": 0.59, "range": "0.89 eV, 367% of their mean size (0.26 eV without RPBE)", "signs": "differ, but only by RPBE's"}, "entrance": "PET-MAD pressed the molecule through the layer onto the slab and lifted it off in several ways, and DFT relaxed only the highest point of the lowest one or two, with the height of its centre held and springs that keep its bonds from stretching far, which can raise it. A point whose layer then moved by over 0.8 Å is passed over, so the easiest way in may be lower. It lay 2.0 Å from the slab, and at -0.69 eV against the free molecule in rev-vdW-DF2. So no clear barrier over the gas was seen, but the potential may hide one further in. In rev-vdW-DF2 it takes 0.8 eV/Å to hold it there, so it's on a steep slope, and the top lies elsewhere. The layer moved by up to 0.4 Å in that relaxation, so a point further in may lie higher.", "in_rev-vdW-DF2": {"bonded": "Al to 3 Al; H to 1 Al (×2); H to 1 Ru; Al to a spectator's F (×2)", "bonded_on_the_clean_face": "Al to 4 Al and 1 Ru; H to 1 Al (×3)", "bonds_to_the_slab_Å": {"Al1–Al(s)": [2.83, 2.93, 3.13], "H15–Al(s)": [1.75], "H16–Ru(s)": [1.6], "H17–Al(s)": [1.73]}, "own_bonds_Å": {"Al1–N6": 1.99, "C2–N6": 1.49, "N6–C7": 1.5, "N6–C11": 1.49, "Al1–H15": 1.7, "Al1–H16": 1.83, "Al1–H17": 1.7}, "bader_charge_e": 0.41, "bader_charges_e": {"Al1": 2.44, "C2": 0.29, "N6": -1.14, "C7": 0.26, "C11": 0.28}, "work_function_eV": {"the_layer_alone": 6.66, "with_it": 3.7}, "wavenumbers_cm-1": "42 65 66 148 202 219 249 299 303 338 372 388 398 415 427 468 555 678 801 813 962 975 1035 1089 1091 1211 1219 1223 1234 1234 1400 1401 1431 1436 1436 1440 1459 1461 1467 1528 1636 2215 2943 2943 2947 3025 3026 3028 3051 3054 3056", "to_the_nearest_spectators_Å": ["Al1–F(l) 1.79", "Al1–F(l) 1.81", "H15–F(l) 2.44"], "structure_Å": "Al1 0.00 0.00 1.23; C2 0.34 0.83 3.96; H3 1.10 1.51 3.57; H4 -0.64 1.32 3.89; H5 0.56 0.58 5.01; N6 0.33 -0.42 3.14; C7 1.66 -1.09 3.24; H8 1.87 -1.32 4.30; H9 1.65 -2.02 2.66; H10 2.44 -0.43 2.84; C11 -0.73 -1.35 3.64; H12 -0.51 -1.62 4.69; H13 -0.75 -2.25 3.02; H14 -1.71 -0.86 3.59; H15 1.58 0.53 0.87; H16 -0.23 0.56 -0.50; H17 0.37 -1.59 0.75; Al(s) 1.96 0.74 -0.83; Al(s) -2.47 0.01 -0.70; Al(s) 0.25 -1.77 -0.97; Ru(s) -0.26 0.42 -2.10; F(l) -0.50 1.72 1.29; F(l) -1.75 -0.43 1.02; F(l) 3.99 0.14 0.79"}, "doubts": ["Some of these results are doubtful; see the notes after them."], "notes_on_the_results": {"doubts": ["In rev-vdW-DF2 3 of 6 starts of AlH3(N(CH3)3)* didn't stay as they were. The lowest of those became AlH2(N(CH3)3)* + H*, 0.44 eV below the given state, which may be short-lived."]}, "run_times": ["a search for a fragment's layers with the learned potential PET-MAD (109 atoms): 2,915 s on 16 vCPUs (AMD EPYC).", "anneals by molecular dynamics, and relaxations with a learned potential, and not DFT (98 atoms): 119 s on one shared H100.", "relaxations with a learned potential, and not DFT, 2 runs (98 to 115 atoms): 1 s each on one shared H100.", "rev-vdW-DF2 relaxation of a slab in our DFT code, 11 runs (98 to 115 atoms): 76 to 864 s each on 16 vCPUs (AMD EPYC, Intel Xeon).", "rev-vdW-DF2 single point on a slab in our DFT code, with a search for lower electronic states, 7 runs (98 to 115 atoms): 39 to 586 s each on 16 vCPUs (AMD EPYC, Intel Xeon).", "a search for a fragment's poses with the learned potential PET-MAD (101 atoms): 1,274 s on 16 vCPUs (AMD EPYC).", "a search for a fragment's poses among spectators with the learned potential PET-MAD (115 atoms): 1,800 s on 16 vCPUs (AMD EPYC).", "r²SCAN+rVV10 single point on a slab in our DFT code, with a search for lower electronic states, 4 runs (98 to 115 atoms): 108 to 303 s each on 16 vCPUs (AMD EPYC, Intel Xeon).", "optB88-vdW single point on a slab in our DFT code, with a search for lower electronic states, 4 runs (98 to 115 atoms): 55 to 173 s each on 16 vCPUs (AMD EPYC, Intel Xeon).", "RPBE single point on a slab in our DFT code, with a search for lower electronic states, 4 runs (98 to 115 atoms): 24 to 100 s each on 16 vCPUs (AMD EPYC, Intel Xeon).", "rev-vdW-DF2 force constants of an adsorbate by finite differences in our DFT code, 3 runs (115 atoms): 983 to 1,664 s each on 16 vCPUs (Intel Xeon).", "rev-vdW-DF2 relaxation with a molecule's height held in our DFT code, with the learned potential PET-MAD choosing the steps (115 atoms): 292 s on 16 vCPUs (Intel Xeon)."]}